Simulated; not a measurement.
{"formula": "Ca4Al6WO16", "space_group": "I-43m", "property": "the thermal expansion, the Grüneisen parameter, and the volume and bulk modulus when warm", "method": {"name": "quasi-harmonic phonons, starting from the crystal as relaxed in r²SCAN", "program": "The DFT code; the learned potential PET-OMAD; the learned potential PET-MAD; the learned potential PET-OMat", "settings": {"functional": "PBEsol", "axes": false}, "run_in": "PBEsol", "in_general": "Phonons at a few wavevectors are calculated with the crystal pulled and pushed, after relaxing it in the chosen functional. Grüneisen's relation gives the expansion, at the volume of 0 K. Further anharmonicity and magnetic disorder are left out. For 50 simple crystals at 300 K, PBEsol and r²SCAN were typically 5–10% off measurement, and one time in ten a quarter off (Adachi, 2009; Corruccini and Gniewek, 1961; others). The DFT code gives the forces and stresses. Our own scripts take the compliance and the phonons by finite differences, and sum over the modes. Learned potentials, on structures that they relaxed, usually guide the choice of wavevectors and swelling."}, "structure": {"cell": {"a": 9.362}, "sites": [["Ca", "8c", 0.2499, 0.2499, 0.2499], ["Al", "12d", 0.25, 0.5, 0], ["W", "2a", 0, 0, 0], ["O", "8c", 0.1095, 0.1095, 0.1095], ["O", "24g", 0.1542, 0.1542, 0.542]], "relaxed_in": "r²SCAN", "starting_structure": "a calculated one from the Materials Project"}, "values": {"mean_linear_thermal_expansion_at_300_K_by_PBEsol_in_10⁻⁶/K": null, "mean_linear_thermal_expansion_from_300_to_1000_K_by_PBEsol_in_10⁻⁶/K": null, "mean_Grüneisen_parameter_at_300_K_by_PBEsol": null, "thermal_pressure_coefficient_at_300_K_by_PBEsol_in_MPa/K": null, "Reuss_bulk_modulus_at_300_K_by_PBEsol_in_GPa": null, "heat_capacity_at_constant_pressure_at_300_K_by_PBEsol_in_J/(K·mol_of_atoms)": null, "volume_at_300_K_with_vibrations_by_PBEsol_in_Å³_per_atom": null, "mean_linear_thermal_expansion_at_300_K_in_the_full_quasi-harmonic_approximation_by_PBEsol_in_10⁻⁶/K": null, "share_of_the_positive_part_of_the_expansion_at_300_K_that_modes_with_a_negative_Grüneisen_parameter_cancel_by_PBEsol_in_%": null}, "notes_on_the_results": {"notes": ["Thermal expansion, quasi-harmonic to first order, in the DFT code with PBEsol, after relaxing the crystal again in that method, to 15.22 Å³ per atom. There is no quasi-harmonic expansion, since in the learned potentials PET-OMAD, PET-MAD and PET-OMat, which relax the structure in place of DFT, the crystal has imaginary modes of 54i, 70i and 54i cm⁻¹ at rest or under a slight strain, and in DFT too a frozen phonon at q = (0, 0, 0) that moves O and Ca the furthest lowers its energy, by 1.7 meV per atom with nothing relaxed. Here q is in the reciprocal axes of the conventional cell."]}, "run_times": {"this_calculation": ["PBEsol single point, 11 runs: from 11 s (27 atoms, 3×3×3 k-mesh) to 59 s (54 atoms, 3×3×3 k-mesh) on 4 vCPUs (AMD EPYC), summing to 7.1 min.", "PBEsol relaxation (27 atoms, 3×3×3 k-mesh, 6 steps): 18 s on 4 vCPUs (AMD EPYC).", "The learned potential PET-OMAD, relaxation, and quasi-harmonic phonons in supercells (27-atom unit cell): 3.9 min on 4 vCPUs (AMD EPYC).", "The learned potential PET-MAD, relaxation, and quasi-harmonic phonons in supercells (27-atom unit cell): 5.0 min on 4 vCPUs (AMD EPYC).", "The learned potential PET-OMat, relaxation, and quasi-harmonic phonons in supercells (27-atom unit cell): 4.0 min on 4 vCPUs (AMD EPYC).", "The learned potential PET-MAD, search for soft phonons and shears in small supercells, with nothing relaxed (27-atom unit cell, 3 irreducible q-points): 60 s on 4 vCPUs (AMD EPYC).", "The learned potential PET-OMat, search for soft phonons and shears in small supercells, with nothing relaxed (27-atom unit cell, 3 irreducible q-points): 61 s on 4 vCPUs (AMD EPYC).", "Together these used 89 vCPU-minutes."]}}